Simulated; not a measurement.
{"what": "One Ar atom of 35 eV hits a monolayer of WS₂, along the normal, as an ion from a plasma would", "aimed_at": "a point 0.1 Å from the highest W atom", "series": "Other records change one of the energy, the projectile, the angle, the aim and the surface.", "method": "Born–Oppenheimer dynamics on r²SCAN forces from plane-wave PAW DFT in VASP, at a cutoff of 400 eV, with the PAW files S_GW, W_sv_GW and Ar_GW, the Γ point, Gaussian smearing of 0.08 eV and no dipole correction. Our script moved the atoms by velocity Verlet, with a varying time step. The slab was relaxed in r²SCAN, to forces of 0.01 eV/Å, and starts at rest, with no thermal or zero-point motion. The Ar arrives as a neutral atom with 35 eV far from the surface, and stands for an ion that has been neutralised on its way in. Atoms over 7.1 Å to the side of the first contact have a weak friction, which takes up what would have spread sideways, unless the projectile has touched them or they're off their sites. Spin-polarised states are tried as atoms come loose. They're also tried every 70 steps while a bond is broken. Up to 32 more trials come every four steps while a recoil of B, C, N, O, S, Se, Mo or W that has been torn from its bonds has no moment, or has come back with a high spin (when a lower one is tried), and up to 20 of them every ten steps while a bond is broken and there's no spin. A torn recoil counts as loose. If a trial's state is lower, and the atom or group that gains the moment is loose, that gets the difference back as motion, having been pulled back by too high a state. Otherwise the difference is lost. Whatever comes clear of the slab is taken out of the cell, and its energy is corrected for the rest of its way by calculating it and the slab apart. The run ends 60 fs after the last atom had 1 eV or was on its way out, or at a limit of time or steps. It goes on for up to 510 fs after the hardest collision while a halogen, or a projectile heavier than He, is driven in and most of the energy is potential, since it may then rebound. If a bond has changed, or the slab has gained or lost an atom, it's then relaxed with its back held, which is a sudden quench.", "surface": "The sheet has the bulk crystal's lattice, and hangs free. For this impact it was repeated sideways, to 2.25 times the area. The cell is W₃₆S₇₂, over 313 Å², and 3.1 Å thick.", "known_errors": "This is one trajectory, and no yield or mean. The first collision changes smoothly with the aim and the energy, but what leaves and what damage stays can change wholly with a shift of a few tenths of an Å, as a real surface's vibrations would bring. The surface is undamaged, where one under a plasma is soon disordered. The electrons stay in their ground state, so an ion's neutralisation energy and any heating of the electrons are left out. Along the part of its path that lies no more than 1 Å outside the slab, Lindhard and Scharff's formula puts the projectile's loss to them at 1.0 eV (3% of its energy), which is only a rough guide for so slow an atom, and ignores the slab's gap, which should lessen it. The usual cells' sizes and frictions were tested with the learned potential NEP89 and a ZBL repulsion, on 780 impacts of Ar at 25 to 75 eV on 13 surfaces, against cells of about 800 to 1,500 atoms, which for the amorphous ones were wider but no deeper. The projectile's fate was the same in 97%, and the energy that it kept differed by a mean 0.4% of the impact's. Where either cell lost an atom off its top, both lost as many in about 70%. The counts of broken bonds differed by 28% of their mean. The sheet has no substrate, which would stiffen it, and could catch or send back what passes through. This sort of impact hasn't been checked against measurements.", "depths": "Depths count down from the host's top, which is the highest atom of its own elements in the slab at rest, outside any loose molecule, and are negative above that. Bonds are judged by distance.", "first_atoms_near_the_line_of_flight_in_r²SCAN": [{"atom": "S", "depth_Å": 0.0, "off_the_line_by_Å": 1.77, "bonded_to": "3 W", "its_shortest_bond_Å": 2.41, "Bader_charge_e": -0.7}, {"atom": "S", "depth_Å": 0.0, "off_the_line_by_Å": 1.8, "bonded_to": "3 W", "its_shortest_bond_Å": 2.41, "Bader_charge_e": -0.7}, {"atom": "S", "depth_Å": 0.0, "off_the_line_by_Å": 1.93, "bonded_to": "3 W", "its_shortest_bond_Å": 2.41, "Bader_charge_e": -0.7}, {"atom": "W", "depth_Å": 1.56, "off_the_line_by_Å": 0.1, "bonded_to": "6 S", "its_shortest_bond_Å": 2.41, "Bader_charge_e": 1.41}], "outcome_in_r²SCAN": "The Ar is reflected, and keeps 10.04 eV (28.7% of its energy). Knocked out through the back: WS₃. Once relaxed, the slab's remaining atoms are within 0.4 Å of their places, and no bond between them is broken or new.", "the_trajectory_in_r²SCAN": {"fs": 623, "steps": 194, "the_projectile's_greatest_depth_Å": 0.0, "its_closest_approaches_Å": {"S": 1.98, "W": 1.64}, "falls_to_a_lower_electronic_state": ["0.02 eV at 50 fs"], "what_came_clear": [{"what": "Ar", "through": "the top", "clear_after_fs": 101, "kinetic_energy_far_away_eV": 10.04, "degrees_from_the_normal": 5, "turned_by_degrees": 175, "cost_of_the_rest_of_its_way_when_taken_out_eV": 0.02}, {"what": "WS₃", "through": "the back", "clear_after_fs": 547, "from_depths_Å": [1.6, 3.1, 3.1, 3.1], "kinetic_energy_far_away_eV": 1.0, "degrees_from_the_normal": 16, "cost_of_the_rest_of_its_way_when_taken_out_eV": 0.05, "kinetic_energy_of_spinning_and_vibrating_then_eV": 0.89}], "greatest_kinetic_energy_of_one_of_the_slab's_atoms_eV": {"S": {"in_the_trajectory": 2.52, "from_a_head-on_collision_of_two_free_atoms": 34.58}, "W": {"in_the_trajectory": 6.41, "from_a_head-on_collision_of_two_free_atoms": 20.53}}, "where_the_energy_is_at_the_end_eV": {"the_motion_of_all_that_left": 11.93, "the_motion_of_all_that_stayed": 4.39, "potential_energy": 17.04, "taken_up_by_friction": 1.53, "lost_in_changes_of_electronic_state": 0.02, "lost_by_the_total's_error": 0.1}, "some_steps": {"columns": ["fs", "the projectile's depth, Å", "its kinetic energy, eV", "its nearest atom, Å", "the slab's kinetic energy, eV", "the potential energy, eV"], "rows": [[1.0, -3.27, 35.02, "S 3.72", 0.0, -0.02], [6.0, -2.62, 34.84, "S 3.16", 0.0, 0.16], [11.0, -1.97, 33.63, "S 2.65", 0.01, 1.37], [16.3, -1.33, 28.79, "S 2.23", 0.16, 6.07], [22.2, -0.69, 18.43, "S 1.99", 1.62, 15.01], [32.0, -0.02, 1.35, "W 1.64", 7.82, 25.96], [33.6, 0.0, 0.08, "W 1.64", 9.03, 26.02], [47.6, -0.62, 8.42, "W 2.60", 12.04, 14.64], [57.5, -1.27, 9.5, "S 3.04", 11.0, 14.59], [67.0, -1.92, 9.85, "S 3.23", 9.95, 15.3], [85.8, -3.22, 10.05, "S 3.61", 7.34, 17.72], [95.1, -3.87, 10.06, "S 3.90", 7.33, 17.71], [136.9, null, null, null, 10.09, 14.88], [598.2, null, null, null, 4.54, 17.02]]}}, "the_hardest_collision": {"about": "The step with the greatest force on the projectile, before anything had left. Its potential energy counts from the slab at rest and the projectile far away, and is a single point in each method on r²SCAN's structures.", "fs": 33.6, "depth_Å": 0.0, "nearest_atom": "W", "distance_Å": 1.64, "r²SCAN_force_eV_per_Å": 51.2, "the_projectile's_kinetic_energy_eV": 0.08, "potential_energy_eV": {"r²SCAN": 26.02, "r²SCAN+rVV10": 25.81, "PBEsol": 24.36, "RPBE": 26.6}, "the_methods'_spread": "2.24 eV, which is 6% of the impact's energy"}, "afterwards": {"about": "The slab was relaxed in r²SCAN to forces of 0.06 eV/Å, which can leave a few tenths of an eV of strain. The lasting energy is that of this slab, and of each atom or group that was taken out, relaxed and at rest, over the untouched slab's and the free projectile's. The other methods' are single points on r²SCAN's structures. One k-point couples the damage to its periodic images, so each method's value includes +0.04 eV, by which a shifted 2×2 mesh changes r²SCAN's on the same structures. Places are given less the layer's own drift and ripples.", "lasting_energy_eV (negative is downhill)": {"r²SCAN": 12.32, "r²SCAN+rVV10": 13.27, "PBEsol": 13.29, "RPBE": 10.12}, "methods_on_its_sign": "they agree", "starting_places_with_no_like_atom_within_1_Å": "1 W and 3 S"}, "starting_structure": {"about": "36 atoms at and beneath the first contact, relaxed in r²SCAN. All places are in Cartesian Å, with x and y from the aim, and z from the host's top. The line of flight crosses x = y = 0 at z = -1.56.", "cell": [[-9.512, 16.475, 0.0], [-9.512, -16.475, 0.0], [0.0, 0.0, 17.1]], "r²SCAN_gap_on_these_k-points_eV": 2.03, "atoms": ["S 1.49 -0.95 0.00", "S -0.09 1.80 0.00", "S -1.68 -0.95 0.00", "S 3.08 1.80 0.00", "S -0.09 -3.69 0.00", "S -3.27 1.80 0.00", "S 4.66 -0.95 0.00", "S 1.49 4.54 0.00", "S 3.08 -3.69 0.00", "S -1.68 4.54 0.00", "S -3.27 -3.69 0.00", "S -4.85 -0.95 0.00", "W -0.09 -0.03 -1.56", "W 3.08 -0.03 -1.56", "W 1.49 2.71 -1.56", "W 1.49 -2.78 -1.56", "W -1.68 2.71 -1.56", "W -1.68 -2.78 -1.56", "W -3.27 -0.03 -1.56", "W 4.66 2.71 -1.56", "W 4.66 -2.78 -1.56", "W -0.10 5.46 -1.56", "W -0.09 -5.53 -1.56", "W -4.85 2.71 -1.56", "S 1.49 -0.95 -3.13", "S -0.10 1.80 -3.13", "S -1.68 -0.95 -3.13", "S 3.08 1.80 -3.13", "S -0.10 -3.70 -3.13", "S -3.27 1.80 -3.13", "S 4.66 -0.95 -3.13", "S 1.49 4.54 -3.13", "S 3.08 -3.70 -3.13", "S -1.68 4.54 -3.13", "S -3.27 -3.70 -3.13", "S -4.85 -0.95 -3.13"]}, "run_times": ["r²SCAN relaxation in VASP (108 atoms): 1,420 s on 32 vCPUs (Intel Xeon).", "single points of a free atom or molecule in VASP, in several spin states (r²SCAN), 2 runs (1 to 4 atoms): 32 to 138 s each on 16 vCPUs (AMD EPYC).", "a leg of a r²SCAN trajectory in VASP, 12 runs (109 atoms): 5,805 to 12,035 s each on 32 vCPUs (AMD EPYC, Intel Xeon).", "single points in VASP (r²SCAN, r²SCAN+rVV10, PBEsol, RPBE), 3 runs (104 to 109 atoms): 480 to 934 s each on 32 vCPUs (AMD EPYC, Intel Xeon).", "single points of a free atom or molecule in VASP, in several spin states (r²SCAN, r²SCAN+rVV10, PBEsol, RPBE), 2 runs (1 to 4 atoms): 54 to 359 s each on 16 vCPUs (AMD EPYC).", "r²SCAN relaxation in VASP, after an impact (104 atoms): 2,719 s on 32 vCPUs (AMD EPYC).", "r²SCAN relaxation in VASP, after an impact (4 atoms): 287 s on 4 vCPUs (Intel Xeon).", "single point in VASP (r²SCAN), 2 runs (104 to 108 atoms): 1,216 to 1,304 s each on 32 vCPUs (AMD EPYC, Intel Xeon).", "r²SCAN single point in VASP, with Bader's charges by critic2 (108 atoms): 315 s on 32 vCPUs (AMD EPYC)."]}